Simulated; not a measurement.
{"formula": "Na5LiMn2(CO3)2(PO4)2", "space_group": "Pm", "property": "refractive index and optical absorption", "method": {"name": "r²SCAN+U by independent particles, moved to HSE06's gap, without excitons, local fields, phonons or spin–orbit coupling", "program": "dft", "known_error": "We have no test on magnets, and in our tests on 54 other crystals with direct gaps over 1.2 eV, it missed the refractive index measured below the gap by 3% on average."}, "notes": ["In a magnet one shift for all transitions is crude, and those within an ion's own shell, which colour many such crystals, are missing.", "The onsets share the error of HSE06's gap. We have no test on such salts of divalent manganese, and in our tests on ten ionic halides without moments, to which it gave 4 to 6 eV, HSE06 was 1.1 to 2.6 eV narrower than the measured band gap.", "The remaining notes are on the crystal's structure and ground state.", "In our tests on oxides of divalent Mn or Ni, the gap in r²SCAN with a U was mostly too narrow, by up to 1.8 eV.", "r²SCAN+U can choose the wrong magnetic order, or give one to a crystal that really has none."], "values": {"refractive_index_at_long_wavelengths": 1.58, "electronic_permittivity": 2.49, "refractive_index_at_589_nm": 1.59, "refractive_index_at_589_nm_by_polarisation": {"along b": 1.55, "perpendicular to the bc plane": 1.61, "along c": 1.62}, "birefringence_at_long_wavelengths": 0.072, "birefringence_at_589_nm": 0.075, "abbe_number": 63, "onset_of_direct_absorption_at_1_per_μm_eV": 6.23, "onset_above_band_gap_eV": 1.18, "onset_of_direct_absorption_at_10_per_μm_eV": 7.69, "direct_absorption_at_589_nm_per_μm": 0, "efficiency_of_an_ideal_solar_cell_0.5_μm_thick_by_direct_absorption_percent": 0.0}, "structure": {"cell": {"a": 5.081, "b": 6.744, "c": 8.894, "beta": 90.98}, "sites": [["Na", "1a", 0, 0, 0], ["Na", "2c", 0.0194, 0.2515, 0.6626], ["Na", "2c", 0.5102, 0.2502, 0.1696], ["Li", "1b", 0.5349, 0.5, 0.8069], ["Mn", "1a", 0.5419, 0, 0.5549], ["Mn", "1b", 0.9876, 0.5, 0.282], ["C", "1a", 0.4987, 0, 0.8541], ["C", "1b", 0.0492, 0.5, 0.9629], ["P", "1a", 0.054, 0, 0.3267], ["P", "1b", 0.4742, 0.5, 0.5084], ["O", "1a", 0.2929, 0, 0.7671], ["O", "1a", 0.3587, 0, 0.3422], ["O", "1a", 0.4744, 0, 0.9974], ["O", "1a", 0.7279, 0, 0.7945], ["O", "1a", 0.9406, 0, 0.4858], ["O", "1b", 0.1495, 0.5, 0.8311], ["O", "1b", 0.1705, 0.5, 0.4909], ["O", "1b", 0.2064, 0.5, 0.079], ["O", "1b", 0.59, 0.5, 0.3494], ["O", "1b", 0.7977, 0.5, 0.9799], ["O", "2c", 0.5609, 0.3186, 0.6027], ["O", "2c", 0.9664, 0.1837, 0.235]], "relaxed_in": "r²SCAN+U (U = 1.7 eV on Mn)", "starting_structure": "a calculated one from the Materials Project"}, "ground_state": {"method": "r²SCAN+U", "program": "dft", "energy_above_hull_meV_per_atom": 12, "magnetic_order": "antiferromagnetic"}, "notes_on_the_results": {"notes": ["Every transition is moved up by 1.06 eV, which makes the least direct gap 5.09 eV, as in HSE06. The band gap in HSE06 is 5.06 eV, and without phonons nothing is absorbed between the two.", "The transition across r²SCAN+U's least direct gap is forbidden or nearly so: its Kane energy 2|p|²/m is under 0.01 eV. The first transition at that point whose mean Kane energy is 1 eV or more lies 2.51 eV higher.", "Direct absorption that is under 1 per μm, but can still matter in a thick piece, begins at the least direct gap of 5.09 eV.", "Some polarisation reaches 1 per μm at 6.09 eV, and at 6.52 eV all of them do, a spread of 0.42 eV. The first polarisation lies at 30° from b and the last at 12° from c, 77° apart. In between, the strongest absorption falls back to 0.97 per μm, at 6.14 eV.", "Up to 12 eV, the mean ε₂, smoothed by 0.1 eV, has a peak of 2.7 at 9.1 eV."]}, "run_times": {"this_property": ["HSE06 single point with band energies (52 atoms, 12 k-points, bands at 4 k-points, spin-polarised): 2.0 min on 32 vCPUs (Intel Xeon).", "r²SCAN+U single point with independent-particle optics (52 atoms, 72 k-points, 36-point k-mesh for the optics, 339 bands, k·p interpolation between the k-points, spin-polarised): 6.6 min on 16 vCPUs (Intel Xeon).", "r²SCAN+U single point with independent-particle optics (52 atoms, 72 k-points, 1 k-point for the optics, 103 empty bands, spin-polarised): 4.7 min on 16 vCPUs (Intel Xeon).", "Together these used 4.1 vCPU-hours."]}}